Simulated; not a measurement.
{"property": "core-level binding energies and their shifts (XPS)", "surface": "bare amorphous Al₂O₃", "species": "O (oxygen atom), adsorbed whole. It is bonded to 1 Al and 1 O of the surface.", "structure_from": "r²SCAN+rVV10 in our DFT code relaxed it, after a search with a learned potential. It's the lowest structure found in which the adsorbate stays whole, and its reactions, which may lead lower, weren't searched for. In that functional it lies at -2.28 eV from the clean slab and the free adsorbate.", "series": ["Core levels after adsorption of single atoms on bare amorphous Al₂O₃, changing the element", "Core levels after adsorption of OHx on bare amorphous Al₂O₃, changing the number of H", "Core levels after adsorption of O on bare Al₂O₃, changing its form and face", "Core levels after adsorption of O on amorphous Al₂O₃, changing how the surface is ended"], "slab": "The slab was cut from a glass that the learned potential PET-MAD-S 1.6 quenched from the melt, and that r²SCAN+rVV10 relaxed to zero stress. Its lower part is held, and carries three split water molecules. That potential placed the water, and annealed the slab, and r²SCAN+rVV10 then chose among several forms. Here its cell has 36 Al, 58 O and 6 H in all, on 1.11 nm², which makes 0.90 of the added species per nm². This is one patch of 1.1 nm² of one glass, whose sites differ from each other and from other patches'.", "definition": "A binding energy is the energy that takes one electron out of that atom's core shell, with the other electrons relaxed and the nuclei held, as in the main line of an X-ray photoelectron spectrum (XPS). It counts from the clean face's vacuum level, with the substrate's own lines held where they are on the clean face, as spectra are aligned in practice. A measured spectrum counts from the sample's Fermi level, and so lies several eV lower, so it's the distances between the lines here, the substrate's included, that compare with one. A shift is this line less the other, so that a positive one is a higher binding energy. Its initial-state part is the change in the depth of the shell's Kohn–Sham level without a hole, and its final-state part is the rest, which is negative where the hole is better screened. Satellites, multiplets and vibrations are left out.", "method": "Plane-wave PAW DFT in VASP 6.6.1, in r²SCAN, HSE06 and PBEsol, all on that one structure, with a cutoff of 450 eV, real-space projectors, Gaussian smearing of 0.05 eV, the Γ point, and the Coulomb kernel cut off across the vacuum. The PAW files are Al_GW, O and H. Each energy is the difference of two self-consistent total energies, with and without the hole (ΔSCF). The hole is spherical and has no spin, and the rest of the core is frozen. The runs have no spin. The electron leaves the slab. Our own classical correction turns the thin slab, with a hole in every cell, into a thick solid with one hole. It treats the hole as a charge in a layered dielectric (after Komsa and Pasquarello, Phys. Rev. Lett. 110, 095505, 2013), whose permittivity is the slab's own answer to a field in r²SCAN. With a hole the bands' fillings are held, with few or no empty bands, so VASP's warnings of too few bands and of their order are expected. The energy is minimised until a step gains under 3 meV, or for at most 16 steps (twice, if those still gain over 30), in PBEsol from the ground state's orbitals, and then in each other functional from the last one's. That aims at the state which grows out of the ground state, though where the hole pulls an empty level down, electrons can drift into it. Charges are Bader's, from critic2, and count the hole's own. They're only a rough guide to a shift, since a hole makes its atom's basin swell, and the border between two atoms of one element moves easily. So a species' gain of Bader electrons overstates what the hole draws from the slab, most of all where its atom is bonded to the surface. A bond here is a distance within about 0.4 Å of the sum of two covalent radii.", "scale": "The calculation gives only differences, so each functional is made to match one measured line of each element, which no shift depends on: O 1s at 539.9 eV in H2O gas (as given by Ozaki et al., 2016); Al 2p3/2 at 72.7 eV from the Fermi level in aluminium (as given by Preobrajenski et al., 2021), with HSE06 made to match r²SCAN on AlCl3 gas instead. ", "known_errors": "Our lab check was on OH, water and small molecules on oxides, half of them on TiO₂. r²SCAN missed 14 measured shifts between two lines of one element in one sample by 0.30 eV on average, or 11% of their mean size (HSE06 by 0.31 eV and PBEsol by 0.29 eV), and by 1.1 at most, and had the right sign in 14 of the 14 of 0.2 eV or more. It missed 4 distances between lines of unlike elements by 0.34 eV on average, or 0.16% (HSE06 by 0.26 eV and PBEsol by 0.53 eV), and by 0.5 at most. That met our own marks. The scale of Al is set in a metallic crystal, and carries over to other materials less well. On such scales r²SCAN's binding energies of gases were off from measurements by -0.1 to +0.1 eV for Sn, -1.2 to -0.3 eV for Ti, -1.1 to -0.3 eV for Cr, +0.3 to +0.4 eV for Fe and +0.2 to +0.9 eV for Co (at most 0.3%), and no other element was tested. A distance between such a line and another element's has that error too, and shifts between like compounds should be surer. On the molecules by which we chose the PAW files, r²SCAN's shifts differed on average from those of all-electron PySCF, whose whole core relaxes, by 0.03 eV for O (2%; 8 molecules; 0.05 eV in the final-state part alone) and 0.15 eV for Al (6%; 6 molecules; 0.09 eV in the final-state part alone). In tests on a few insulators and semiconductors, a line moved by 0.03 eV on average and 0.16 at most with the holes twice as far apart, at the same coverage (21 holes, in PBEsol); by 0.03 eV on average and 0.10 at most with a thicker slab (9 holes, in PBEsol); by 0.01 eV on average and 0.08 at most with a finer k-mesh (15 holes, in PBEsol); by 0.03 eV on average and 0.13 at most with a cutoff of 600 eV and exact projectors (9 holes, in r²SCAN). Between our thin slabs of one compound, the distance of the substrate's own lines from each other varies by up to about 0.4 eV (0.7 in SrTiO₃). No shift of a surface species from a free molecule was checked against measurements, and such a one also has the error of the face's vacuum level. The lines are for this coverage, and include the field of the species in the other cells. In three PBEsol tests outside metals, a quarter of the coverage moved a line by 0.14 to 0.37 eV, or 14 to 27% of the species' change to the vacuum level. A line also depends on its structure: bonds 0.02 Å shorter moved one molecule's Hf 4f by 0.22 eV.", "substrate": {"about": "Its own lines are of a hole on one atom near the clean slab's middle, which is only 4 Å under its outermost atoms, moved by their initial-state shifts to the mean of that element's atoms there.", "binding_energy_eV": {"Al 2p3/2": {"r²SCAN": 80.01, "HSE06": 79.96, "PBEsol": 79.77}, "O 1s": {"r²SCAN": 536.87, "HSE06": 536.83, "PBEsol": 536.89}}, "standard_deviation_of_those_atoms'_levels_in_r²SCAN_eV": {"Al": 0.31, "O": 0.49}, "electronic_permittivity_in_the_slab's_middle_in_r²SCAN": 2.8, "change_of_the_vacuum_level_from_the_clean_face's_in_r²SCAN_eV": 0.33}, "lines": [{"line": "O 1s", "atom": "O1", "which_is": "O, bonded to O and Al of the surface", "atoms_like_it_with_itself": 1, "bond_lengths_ang": {"surface O": [1.55], "surface Al": [1.74]}, "height_over_the_clean_face's_outermost_heavy_atom_ang": 1.2, "rerun": "So r²SCAN and HSE06 were run again from r²SCAN's own ground state, which stops sooner, with less of that transfer, and those are the values here. Where a transfer is real, the first value may be the better one. PBEsol's correction for the images takes the new dipole too. At first r²SCAN gave 537.12 eV.", "doubt": "Its energy was slow to settle, probably as electrons drifted into a level that the hole pulls down. So every functional's value may include some or all of that transfer, and a measured line may be split, or lie higher. ", "binding_energy_eV": {"r²SCAN": 537.31, "HSE06": 537.48, "PBEsol": 537.31}, "shifts": [{"from": "the substrate's own line", "eV": {"r²SCAN": 0.44, "HSE06": 0.65, "PBEsol": 0.42}, "initial-state_part_in_r²SCAN_eV": 0.38, "final-state_part_in_r²SCAN_eV": 0.06}, {"from": "free H2O's O bonded to 2 H", "eV": {"r²SCAN": -2.59, "HSE06": -2.42, "PBEsol": -2.59}, "initial-state_part_in_r²SCAN_eV": 0.45, "final-state_part_in_r²SCAN_eV": -3.04}], "in_r²SCAN": {"bader_charge_without_and_with_the_hole_e": [-0.72, -0.35], "species'_gain_of_bader_electrons_with_the_hole": 0.63, "correction_for_the_hole's_images_already_included_eV": 2.77}}, {"line": "O 1s", "atom": "O2", "which_is": "surface O bonded to 2 Al, and to O of the species", "atoms_like_it_with_itself": 1, "bond_lengths_ang": {"Al": [1.8, 1.87], "species O": [1.55]}, "height_over_the_clean_face's_outermost_heavy_atom_ang": 0.0, "rerun": "So r²SCAN and HSE06 were run again from r²SCAN's own ground state, which stops sooner, with less of that transfer, and those are the values here. Where a transfer is real, the first value may be the better one. PBEsol's correction for the images takes the new dipole too. At first r²SCAN gave 537.89 eV.", "doubt": "Its energy was slow to settle, probably as electrons drifted into a level that the hole pulls down. So every functional's value may include some or all of that transfer, and a measured line may be split, or lie higher. ", "binding_energy_eV": {"r²SCAN": 538.13, "HSE06": 538.11, "PBEsol": 538.25}, "shifts": [{"from": "the substrate's own line", "eV": {"r²SCAN": 1.26, "HSE06": 1.28, "PBEsol": 1.36}, "initial-state_part_in_r²SCAN_eV": 1.11, "final-state_part_in_r²SCAN_eV": 0.15}], "in_r²SCAN": {"bader_charge_without_and_with_the_hole_e": [-0.96, -0.54], "correction_for_the_hole's_images_already_included_eV": 2.79}}, {"line": "Al 2p3/2", "atom": "Al3", "which_is": "surface Al bonded to 3 O, and to O of the species", "atoms_like_it_with_itself": 1, "bond_lengths_ang": {"O": [1.68, 1.78, 1.8], "species O": [1.74]}, "height_over_the_clean_face's_outermost_heavy_atom_ang": -0.2, "binding_energy_eV": {"r²SCAN": 79.86, "HSE06": 79.86, "PBEsol": 79.66}, "shifts": [{"from": "the substrate's own line", "eV": {"r²SCAN": -0.15, "HSE06": -0.1, "PBEsol": -0.11}, "initial-state_part_in_r²SCAN_eV": -0.65, "final-state_part_in_r²SCAN_eV": 0.5}], "in_r²SCAN": {"bader_charge_without_and_with_the_hole_e": [2.47, 2.93], "correction_for_the_hole's_images_already_included_eV": 2.73}}], "agreement_of_the_functionals": {"shifts_whose_sign_they_agree_on": 4, "shifts_whose_sign_they_disagree_on": 0, "their_mean_span": "0.14 eV, or 12% of the shifts' mean size"}, "clean_face's_top_atoms'_binding_energies_in_r²SCAN_eV": ["O bonded to 3 Al, 0.7 Å deep: 536.45", "O bonded to 3 Al, 1.3 Å deep: 537.56", "Al bonded to 4 O, 1.8 Å deep: 80.06", "O bonded to 2 Al, 1.2 Å deep: 535.84", "O bonded to 2 Al, 0.9 Å deep: 536.95", "Al bonded to 5 O, 0.9 Å deep: 79.80", "Al bonded to 5 O, 2.2 Å deep: 80.39", "Al bonded to 3 O, 0.5 Å deep: 79.98"], "structure": {"about": "In Å, with z along the outward normal. The atoms with lines are numbered, and the rest of the species and the slab's nearest atoms follow.", "cell_ang": [[10.363, 0.0, 0.0], [-0.074, 10.699, 0.0], [0.0, 0.0, 22.0]], "atoms": ["O1 0.00 0.00 0.00", "O2 -0.85 0.48 -1.21", "Al3 0.95 0.51 -1.37", "O 2.02 1.76 -1.70", "O 1.52 -0.79 -2.45", "Al -1.88 -0.73 -2.17", "O -3.09 0.68 -2.41", "O -0.85 -2.14 -1.85", "O -1.02 -0.54 -3.76", "Al 0.35 -1.73 -3.38", "Al 3.20 -1.00 -2.88", "O -1.01 2.65 -3.48", "Al 3.51 1.99 -2.50", "Al -2.65 1.95 -3.45", "O 0.92 0.96 -4.77", "O 4.35 0.32 -2.37"]}, "run_times": ["the ground state of a slab in VASP, in PBEsol and then r²SCAN and then HSE06, with its answer to a field (100 atoms): 501 s on 16 vCPUs (Intel Xeon).", "a core hole of a slab in VASP, in PBEsol and then r²SCAN and then HSE06, 3 runs (100 atoms): 436 to 1,090 s each on 16 vCPUs (AMD EPYC).", "a core hole of a slab in VASP, in r²SCAN and then HSE06, 2 runs (100 atoms): 374 to 670 s each on 16 vCPUs (AMD EPYC, Intel Xeon)."]}